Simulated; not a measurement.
{"formula": "YCo2B2", "space_group": "I4/mmm", "property": "surface energy and work function", "of": {"face": "(1 0 3)", "termination": "Co, with B at 0.50 Å beneath it as cut"}, "method": {"name": "r²SCAN on a slab", "program": "dft", "known_error": "In our r²SCAN tests, work functions were 0.2 eV too low on average and up to 0.7 (37 faces of 16 crystals), and five elements' mean surface energies within 21% of measurement; compounds' are untested."}, "notes": ["Those differ slightly, which adds to the error of any difference between the runs, and can by itself fail a check.", "The slab has no spin, so any moment that Co would take up at the face is left out.", "The surface stress is rough: in our test on one face of a metal, it went from 0.8 to 1.9 N/m with the mesh and the thickness.", "The slab is bare and stoichiometric. A learned potential (PET-OMat) chose its cut and starting positions, from which r²SCAN relaxed it. A reconstruction may have been missed, and no other thickness was tried."], "caution": "The crystal's structure or ground state is in some doubt; see the notes after the results.", "values": {"surface_energy_J_per_m2": 2.23, "work_function_eV": 3.91, "tensile_surface_stress_averaged_over_directions_N_per_m": 1.5, "outer_atoms_move_out_from_slab_middle_A": {"Co": -0.17}}, "structure": {"cell": {"a": 3.531, "c": 9.425}, "sites": [["Y", "2a", 0, 0, 0], ["Co", "4d", 0, 0.5, 0.25], ["B", "4e", 0, 0, 0.3451]], "relaxed_in": "r²SCAN", "starting_structure": "a calculated one from the Materials Project", "slab": {"atoms": 30, "thickness_A": 14.1, "surface_cell": {"a": 3.53, "b": 7.31, "gamma": 104.0}}}, "ground_state": {"method": "r²SCAN", "program": "dft", "energy_above_hull_meV_per_atom": 0, "magnetic_order": "none"}, "notes_on_the_results": {"notes": ["The cut breaks 24.0 Y–Co (2.94 Å), 16.0 Y–B (2.89 Å), 8.0 Co–B (1.98 Å), 8.0 Co–Co (2.50 Å) and 4.0 Y–Y (3.53 Å) bonds per nm², for the two new faces together.", "The remaining notes are on the crystal's structure and ground state.", "Learned potentials relaxed some other structures of this formula and put them higher, and DFT didn't calculate them, so one may still be lower."]}, "run_times": {"this_property": ["The learned potential PET-OMat, first guess at the structure, which DFT may not use (5 atoms): 7 s on 4 vCPUs (AMD EPYC).", "The learned potential PET-OMat, screening and relaxations of candidate slabs, 3 runs (at most 112 atoms): from 30 s (1 face) to 2.3 min (12 faces) on 16 vCPUs, summing to 3.5 min.", "r²SCAN relaxation in a fixed cell, 4 runs (cell with vacuum): from 15 s (15 atoms, 121 k-points, 5 steps) to 41 s (30 atoms, 55 k-points, 5 steps) on 16 vCPUs (AMD EPYC), summing to 2.1 min.", "r²SCAN single point, 4 runs: from 27 s to 56 s (both of those: 5 atoms, 3,584 k-points) on 4 vCPUs (AMD EPYC), summing to 2.7 min.", "r²SCAN single point, 3 runs: from 16 s (10 atoms, 1,694 k-points) to 60 s (30 atoms, 128 k-points, cell with vacuum) on 16 vCPUs (AMD EPYC), summing to 1.9 min.", "r²SCAN single point (30 atoms, 121 k-points, cell with vacuum): 50 s on 16 vCPUs (AMD EPYC).", "Together these used 2.4 vCPU-hours.", "These runs were for 4 cuts of its faces together."]}}